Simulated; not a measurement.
{"formula": "RhTe6I3", "space_group": "R-3c", "property": "point defect", "of": {"defect": "O on I's site"}, "method": {"name": "r²SCAN+rVV10 supercell at one k-point, searched from several starting structures in PBEsol, corrected for its size, and set against HSE06's band edges", "program": "VASP 6.6.1, with our DFT code for the band edges and the permittivity, and pydefect 0.10.1 for the correction", "known_error": "Twenty-four acceptors' levels were 0.26 eV from measured ones on average, and mostly too deep, and localised holes were up to 0.8 eV too deep; formation energies were 0.5 eV off for Schottky and Frenkel pairs, nearly all in halides, and a like calculation of neutral oxygen vacancies was 0.8 eV off."}, "notes": ["Charges from +1 to −1 were calculated, in a supercell of 60 atoms whose images lie 10.0 Å apart. There, at one mean-value k-point, away from Γ, VASP relaxed ten defect structures with PBEsol, and then, with r²SCAN+rVV10, the best at each charge that the defect held. A relaxation stops, often at its first step in the second functional, once it is predicted to gain under 4 meV more in the first or 8 meV in the second, and that gain is counted. One that runs out of steps may have up to 50 meV left. The size correction (after Kumagai and Oba) uses a static permittivity of 14 to 43 by axis.", "Only the nearest neighbours are listed, so longer bonds may be left out.", "The remaining notes are on the crystal's structure and ground state.", "Without spin–orbit coupling, a narrow gap in r²SCAN+rVV10 of a compound of Sb, Te, Hg or Tl can be too wide as well as too narrow.", "With spin–orbit coupling a gap in r²SCAN+rVV10 is usually too narrow, so it needn't be nearer the real one than the gap without."], "caution": "Some of these results are doubtful; see the notes after them.", "structure": {"cell": {"a": 15.436, "c": 9.989}, "sites": [["Rh", "6a", 0, 0, 0.25], ["Te", "36f", 0.0679, 0.1635, 0.095], ["I", "18e", 0.7319, 0, 0.25]], "relaxed_in": "r²SCAN+rVV10", "starting_structure": "a calculated one from the Materials Project"}, "values": {"host_band_gap_eV": 1.43, "stable_charges": [0, -1], "further_charges_may_be_stable": true, "transition_levels": [{"charges": "0/-1", "above_valence_band_eV": 0.39, "below_conduction_band_eV": 1.04, "kind": "hole localised at the defect"}], "formation_energy_with_fermi_level_at_valence_band_top_eV": {"+1": 1.98, "0": 1.56, "-1": 1.95}, "formation_energy_with_fermi_level_in_mid_gap_eV": 1.24, "growth_for_these_energies": {"chemical_potentials_from_elements_at_0_K_eV": {"O": -1.68, "I": -0.31}, "in_equilibrium_with": ["elemental Te", "solid Rh₃Te₈ from the Materials Project", "solid TeO₂ from the Materials Project"]}, "unpaired_electrons": {"0": 1, "-1": 0}}, "ground_state": {"method": "r²SCAN+rVV10", "program": "our DFT code", "energy_above_hull_meV_per_atom": 0, "magnetic_order": "none"}, "notes_on_the_results": {"notes": ["Aligned by the mean electrostatic potential, HSE06's valence-band top lies 0.20 eV below r²SCAN+rVV10's, and its conduction-band bottom 0.12 eV above r²SCAN+rVV10's, whose gap is 1.10 eV with the supercell's settings. These values leave out spin–orbit coupling, which narrows the ground state's gap by 0.11 eV. Unless it is said below, a deep level stays put while those edges move, so its depth changes by that edge's shift.", "At the level (0/−1) the hole is localised on a single Te (one with 1 I, 1 Rh and 1 Te neighbours). Its energy is taken from the orbital that it empties, in the distorted cell with that orbital filled, since r²SCAN would spread it out, and moves with the valence-band top from r²SCAN to HSE06. In our tests holes that spread this far over their neighbours came out 0.2 to 0.3 eV too deep in a cell of the usual size. It isn't known whether the defect can turn positive, since no starting structure put a second hole into the first one's distortion.", "At a charge of −1, it has 2 Te at 2.07 Å, where I had 2 Te at 3.09 Å and 2 I at 3.76 Å (of which 2 I are now 4.05 Å away), and lies 0.9 Å off the site. At a charge of 0 the defect has the localised hole. 34% of its orbital is on one Te, with 7% on another Te nearby. The first Te's bond to Rh, of 2.72 Å, shortens by 0.07 Å, its bond to Te, of 2.91 Å, lengthens by 0.01 Å, and its bond to I, of 3.08 Å, shortens by 0.03 Å. The Te moves 0.19 Å relative to those neighbours.", "At a charge of +1 it or the atoms near it can rearrange, but the best such structure that was found misses being stable by 0.42 eV where it comes nearest: it has 1 I at 2.08 Å and 2 Te at 2.19 to 2.30 Å, where I had 2 Te at 3.09 Å and 2 I at 3.76 Å (of which 1 I is now 4.35 Å away), and lies 1.2 Å off the site, and 2 I atoms have moved 2.7 Å towards the defect's site.", "By these energies the crystal can't form from I₂ at 1000 K and 1 bar (−1.06 eV for I), so the growth that needs the least of that gas is taken, whether or not it is the best.", "The following capture's numbers are only for information, and aren't settled, since the carrier is loosely trapped, and in GaN such a one's emission came out 0.8 eV too low. At a charge of 0 the defect can capture an electron from the conduction-band bottom, which frees 1.04 eV. The atoms then move, by 4.7 amu^½ Å in mass-weighted distance, and give 0.27 eV to phonons, so the emission peaks at 0.77 eV. Of that relaxation, 0.10 eV is the correction for the cell's size, mostly for the ions' polarisation beyond it. The motion and its forces are only those within the cell. By the forces that set off that motion, the phonons' mean energy is 15 meV, and so the Huang–Rhys factor is 18. That makes the band 0.15 eV wide at half its height in the cold, and 0.28 eV at 300 K. The two states' parabolas cross 0.54 eV up, which is the classical barrier to capture without light. Any error in HSE06's gap passes into these energies.", "The remaining notes are on the crystal's structure and ground state.", "The ground state's band edges weren't searched for again with spin–orbit coupling, so its gap with that may be too wide."]}, "run_times": {"this_property": ["Our DFT code, r²SCAN single point, 2 runs (20 atoms): 26 s (3×3×3 k-mesh) and 47 s (4×4×4 k-mesh) on 4 vCPUs (AMD EPYC).", "Our DFT code, r²SCAN single point with band energies, 2 runs (20 atoms, 3×3×3 k-mesh): 15 s (bands at 25 k-points) and 18 s (bands at 37 k-points) on 16 vCPUs (AMD EPYC).", "Our DFT code, r²SCAN single point with band energies (20 atoms, 3×3×3 k-mesh, bands at 4 k-points): 22 s on 4 vCPUs (Intel Xeon).", "Our DFT code, HSE06 single point with band energies (20 atoms, 3×3×3 k-mesh, bands at 5 k-points): 4.5 min on 32 vCPUs (Intel Xeon).", "Our DFT code, r²SCAN DFPT Γ-point phonons, permittivity and Born charges with their ground state (20 atoms, 32 k-points, 250-point k-mesh for the density and further k-points of its own for the field's response): 5.4 min on 16 vCPUs (AMD EPYC).", "pydefect, finite-size charge corrections, 29 runs: 2 to 4 s each on 4 vCPUs, summing to 89 s.", "Its runs, timed or not, include those on the perfect crystal, and any on an element, but not those behind its hull of competing phases."]}}